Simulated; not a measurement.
{"material": "amorphous SiO₂/largely crystalline HfO₂ with an oxide layer of 75% Ti and 25% Ho", "family": "dipole layers between amorphous silica and largely crystalline hafnia", "design": {"dopant": "Ho", "codopant": "Ti", "share": 75}, "added_cations_1e14_per_cm2": {"Ho": 1.81, "Ti": 5.44}, "method": "Learned potentials made this structure. NEP89 quenched the two films, and PET-MAD relaxed them, and then, with every mass set to 25 u, melted the middle of the stack at 5000 K, held it at 3200 K for 4.5 ps, cooled it to 1400 K in 9 ps and then to 100 K, and relaxed it. r²SCAN in our DFT code at 500 eV (PAW, Γ point, dipole correction) then relaxed it for up to 12 steps, towards 0.12 eV/Å. Atoms tagged 0 stayed where the potentials put them, and those tagged 2 moved as one body. The undoped stacks' and crystalline oxides' values were calculated beforehand in our DFT code, with the same PAW files. A threshold shift is the vacuum step of a blank, which is the same stack with a layer of HfO₂, less this stack's. The learned potential is poor for open 4f shells, so it melted Y in place of Ho, and only the DFT relaxation tells the two apart. There Ho is trivalent, with its 4f electrons held in the core, so their levels are left out of the gap.", "check_against_measurements": "This method missed its check: for six elements, differences between mean shifts were 0.32 V off, where 0.25 was allowed and predicting no change gives 0.44. That supports a large change's direction, and not its size. The other quantities are unchecked. No measured shift was compared for Ho. Measured with Ti alone, in other stacks: about +0.25 V for 1 nm of its oxide (Maeng et al., Applied Physics Letters 96, 082905, 2010).", "limits": "There is no silicon channel, gate metal or fixed charge, and the layer was put at the interface by hand. The potentials have no explicit long-range electrostatics. PET-MAD's energies favour large dipoles more than r²SCAN's do, so it probably exaggerates differences between layers. The slab's free faces can set its gap. The melt's height is fixed by an assumed volume for each oxide, which the added thickness mostly repeats.", "note": "This is one small glass. Its step scatters from glass to glass by 0.6 to 1.2 V, depending on the layer, so only the mean of many is a prediction. A state's shares are as our DFT code divides it among the atoms, and another division would give other shares.", "caution": "Some of these results are doubtful; see the notes after them.", "zero_of_the_shifts": "The blank only adds HfO₂ to HfO₂, which should shift nothing, yet its vacuum step lies 0.26 ± 0.05 V from that of the stack with no layer, for an unknown cause. So the zero of these shifts is unsure by about that much, and those from the blank were mostly more negative than the measured ones. This layer's mean shift is negative from the blank and positive from the stack with no layer, so the calculation doesn't show which way it moves a threshold.", "threshold_shift_of_all_cells_V": {"mean": -0.212, "standard_error": 0.063, "cells": 127, "mean_from_the_stack_with_no_layer": 0.057}, "r2SCAN": {"vacuum_step_hafnia_less_silica_eV": -1.47, "slab_gap_eV": 3.318, "highest_filled_state_shares": {"Si": 0.01, "O": 0.93, "Hf": 0.05, "Ti": 0.01, "Ho": 0.0}, "lowest_empty_state_shares": {"Si": 0.01, "O": 0.19, "Hf": 0.02, "Ti": 0.78, "Ho": 0.0}, "threshold_shift_V": -0.325, "largest_force_left_eV_per_angstrom": 0.217, "dopants": {"Ho": {"effective_coordination_number": 4.88, "oxygen_bond_angstrom": 2.254, "share_of_its_oxygens_on_Si": 0.36, "share_of_its_oxygens_on_Hf": 0.45}, "Ti": {"effective_coordination_number": 4.24, "oxygen_bond_angstrom": 1.87, "share_of_its_oxygens_on_Si": 0.36, "share_of_its_oxygens_on_Hf": 0.6}}, "Si_O_Si_bridges": 42, "oxygens_on_one_Si": 12, "O_O_bonds": 0}, "structure_from_the_learned_potentials": {"cell_angstrom": [10.5, 10.5, 29.0], "elements": "Si O O Si O O Si O O O O O O O O O O O Si Si O Si O O O O Si Si O O Si O O Si Si O Si O Si Si O O O O Si Si O O O O O O O Si Si O O O Si Si Si O O Si O O O Si O O O Si O O O O Hf O O O O Hf O O O O Hf O O O O O O Hf O Hf O O Hf O O O O Hf Hf Hf Hf Hf O Hf Hf Hf Hf O Hf Hf Hf O Hf O O O O Hf O Hf O O O O O O O O O O Hf O O Hf O Hf O O O Ti O O Ti O Ti Ti O O Ti O O O Ho O Ho O O Ti O O O", "tags": "00100110100011011001000010011011101100100111100001101101110010010111010111121121111211222212122221221222112121112122112211122111221212221122211211111111111111111111111", "positions_angstrom": [[9.808, 4.388, 6.254], [6.827, 3.411, 8.048], [9.469, 7.212, 12.55], [0.954, 9.727, 6.702], [6.502, 7.398, 5.706], [6.404, 4.534, 10.352], [2.932, 4.489, 9.466], [2.878, 5.903, 8.61], [8.589, 7.815, 9.982], [0.759, 0.532, 5.716], [5.803, 4.938, 6.258], [9.678, 7.114, 7.709], [7.263, 6.519, 11.703], [5.649, 0.15, 11.512], [9.866, 4.404, 7.869], [3.12, 8.305, 9.68], [0.641, 1.167, 11.548], [4.779, 7.23, 7.543], [6.358, 0.833, 6.69], [9.638, 1.46, 10.971], [8.28, 4.0, 5.86], [10.03, 7.358, 6.146], [0.396, 3.266, 5.761], [7.738, 0.859, 7.588], [5.772, 2.063, 10.089], [0.888, 8.255, 6.02], [6.811, 3.658, 6.451], [8.273, 7.767, 11.554], [2.682, 9.98, 11.746], [4.859, 0.7, 7.406], [10.431, 4.164, 9.38], [5.074, 6.758, 10.024], [3.574, 4.204, 14.055], [3.263, 0.778, 7.84], [5.819, 3.458, 9.306], [3.061, 4.774, 11.049], [3.914, 7.117, 8.886], [10.159, 9.804, 7.724], [7.125, 0.173, 12.288], [6.037, 6.415, 6.901], [4.265, 3.652, 8.867], [1.965, 1.14, 13.779], [8.335, 1.276, 11.929], [1.511, 3.737, 9.209], [5.89, 5.873, 11.101], [0.844, 1.93, 6.566], [7.196, 6.24, 8.059], [6.655, 10.052, 5.708], [10.175, 5.834, 5.58], [3.483, 1.808, 11.726], [10.138, 5.387, 10.349], [2.39, 1.992, 7.129], [0.992, 8.103, 11.347], [4.59, 1.135, 10.693], [7.415, 8.677, 6.103], [7.749, 9.186, 12.046], [9.678, 2.994, 10.389], [3.536, 0.749, 9.462], [9.21, 0.554, 8.235], [8.287, 7.394, 8.478], [2.149, 0.943, 12.175], [6.299, 2.237, 5.845], [8.869, 8.301, 5.458], [2.57, 8.47, 11.21], [10.222, 1.77, 7.766], [9.565, 1.037, 15.23], [3.233, 7.587, 12.413], [7.445, 4.411, 15.518], [7.6, 8.695, 7.745], [9.229, 0.415, 9.814], [2.43, 9.941, 7.37], [0.623, 7.287, 12.702], [5.964, 5.902, 19.815], [4.534, 8.305, 18.257], [8.267, 3.499, 16.658], [5.958, 8.955, 23.53], [7.496, 1.393, 19.371], [3.665, 5.58, 17.606], [2.459, 8.957, 23.532], [0.772, 0.035, 17.924], [9.53, 8.001, 19.696], [7.61, 1.46, 15.38], [5.878, 0.852, 16.246], [4.204, 6.552, 21.528], [0.413, 5.535, 17.75], [6.922, 0.447, 13.843], [4.202, 2.554, 23.104], [9.456, 6.516, 23.489], [0.706, 9.276, 21.719], [2.456, 3.703, 23.542], [9.467, 0.301, 19.796], [5.954, 1.261, 23.475], [3.86, 3.363, 16.511], [2.456, 10.392, 21.999], [0.698, 1.306, 21.519], [5.958, 10.392, 22.002], [4.202, 1.301, 21.518], [1.565, 2.462, 16.088], [9.457, 10.396, 22.005], [9.458, 8.959, 23.537], [0.747, 8.069, 17.93], [4.207, 9.274, 21.713], [7.706, 1.305, 21.523], [4.208, 7.808, 23.109], [2.558, 9.204, 18.182], [9.498, 9.353, 18.188], [0.704, 2.554, 23.109], [2.052, 4.007, 17.448], [5.951, 3.703, 23.532], [0.724, 6.667, 19.466], [7.807, 6.764, 19.476], [0.862, 1.423, 19.346], [7.709, 7.808, 23.11], [5.848, 2.501, 19.123], [5.954, 5.143, 22.008], [2.455, 5.143, 22.014], [4.077, 6.535, 19.293], [2.621, 2.558, 18.986], [0.707, 7.81, 23.114], [9.454, 1.264, 23.48], [7.488, 8.348, 18.252], [0.289, 3.078, 18.281], [3.894, 0.267, 17.641], [9.456, 5.146, 22.015], [7.709, 6.554, 21.527], [0.88, 7.028, 16.132], [2.455, 8.304, 16.243], [5.924, 10.49, 19.73], [7.707, 4.028, 21.722], [7.71, 9.277, 21.717], [2.354, 5.33, 19.858], [2.456, 6.515, 23.485], [7.921, 0.297, 17.64], [2.452, 1.261, 23.47], [0.705, 4.029, 21.727], [5.959, 6.512, 23.48], [5.956, 9.613, 17.419], [6.501, 8.339, 15.954], [4.202, 4.025, 21.717], [7.704, 2.557, 23.109], [9.454, 3.705, 23.541], [4.25, 1.432, 19.358], [2.477, 0.105, 19.88], [0.702, 6.557, 21.531], [8.313, 5.736, 15.045], [7.808, 7.139, 16.303], [8.526, 3.075, 19.34], [6.021, 5.09, 15.938], [3.162, 8.286, 14.401], [5.105, 5.55, 12.437], [4.161, 5.066, 15.732], [9.254, 4.192, 18.207], [3.974, 6.677, 14.667], [3.962, 9.794, 14.618], [0.488, 2.014, 14.687], [1.919, 5.361, 15.828], [1.081, 7.939, 14.141], [2.473, 7.844, 19.661], [3.726, 1.364, 15.55], [1.089, 5.744, 12.791], [9.597, 4.773, 12.336], [8.102, 5.844, 17.724], [10.353, 3.258, 13.622], [3.333, 5.436, 12.802], [9.392, 8.033, 16.3], [9.441, 5.421, 19.885], [7.243, 3.215, 14.44]]}, "structure_after_r2SCAN": {"cell_angstrom": [10.5, 10.5, 29.0], "elements": "Si O O Si O O Si O O O O O O O O O O O Si Si O Si O O O O Si Si O O Si O O Si Si O Si O Si Si O O O O Si Si O O O O O O O Si Si O O O Si Si Si O O Si O O O Si O O O Si O O O O Hf O O O O Hf O O O O Hf O O O O O O Hf O Hf O O Hf O O O O Hf Hf Hf Hf Hf O Hf Hf Hf Hf O Hf Hf Hf O Hf O O O O Hf O Hf O O O O O O O O O O Hf O O Hf O Hf O O O Ti O O Ti O Ti Ti O O Ti O O O Ho O Ho O O Ti O O O", "tags": "00100110100011011001000010011011101100100111100001101101110010010111010111121121111211222212122221221222112121112122112211122111221212221122211211111111111111111111111", "positions_angstrom": [[9.808, 4.388, 6.254], [6.827, 3.411, 8.048], [9.378, 7.24, 12.439], [0.954, 9.727, 6.702], [6.502, 7.398, 5.706], [6.33, 4.5, 10.407], [2.904, 4.474, 9.426], [2.878, 5.903, 8.61], [8.533, 7.822, 9.975], [0.759, 0.532, 5.716], [5.803, 4.938, 6.258], [9.678, 7.114, 7.709], [7.182, 6.482, 11.69], [5.507, 0.119, 11.484], [9.866, 4.404, 7.869], [3.144, 8.363, 9.593], [0.518, 1.203, 11.468], [4.779, 7.23, 7.543], [6.358, 0.833, 6.69], [9.495, 1.476, 10.936], [8.28, 4.0, 5.86], [10.03, 7.358, 6.146], [0.396, 3.266, 5.761], [7.738, 0.859, 7.588], [5.724, 2.044, 10.086], [0.888, 8.255, 6.02], [6.811, 3.658, 6.451], [8.139, 7.765, 11.512], [2.496, 9.968, 11.706], [4.859, 0.7, 7.406], [10.368, 4.15, 9.385], [5.027, 6.734, 10.042], [3.31, 4.112, 13.969], [3.263, 0.778, 7.84], [5.812, 3.442, 9.309], [3.027, 4.746, 11.011], [3.914, 7.117, 8.886], [10.159, 9.804, 7.724], [6.988, 0.147, 12.243], [6.037, 6.415, 6.901], [4.265, 3.652, 8.867], [1.758, 1.13, 13.7], [8.187, 1.253, 11.882], [1.464, 3.742, 9.227], [5.783, 5.834, 11.145], [0.844, 1.93, 6.566], [7.196, 6.24, 8.059], [6.655, 10.052, 5.708], [10.175, 5.834, 5.58], [3.374, 1.792, 11.719], [9.999, 5.373, 10.329], [2.39, 1.992, 7.129], [0.916, 8.035, 11.047], [4.51, 1.152, 10.683], [7.415, 8.677, 6.103], [7.591, 9.162, 11.99], [9.539, 2.974, 10.295], [3.473, 0.766, 9.457], [9.21, 0.554, 8.235], [8.287, 7.394, 8.478], [1.999, 0.954, 12.1], [6.299, 2.237, 5.845], [8.869, 8.301, 5.458], [2.478, 8.487, 11.07], [10.222, 1.77, 7.766], [9.238, 1.113, 15.05], [3.109, 7.596, 12.27], [7.047, 4.451, 15.054], [7.6, 8.695, 7.745], [9.161, 0.379, 9.805], [2.43, 9.941, 7.37], [0.525, 7.284, 12.428], [5.329, 6.193, 19.358], [3.946, 8.592, 17.807], [7.805, 3.605, 16.271], [5.295, 9.204, 23.072], [6.844, 1.574, 18.914], [3.196, 5.849, 17.248], [1.797, 9.207, 23.074], [0.158, 0.282, 17.489], [8.867, 8.239, 19.211], [7.284, 1.596, 15.21], [5.379, 1.157, 15.881], [3.541, 6.802, 21.07], [-0.199, 5.798, 17.355], [6.756, 0.34, 13.796], [3.54, 2.804, 22.646], [8.793, 6.766, 23.031], [0.043, 9.526, 21.261], [1.793, 3.952, 23.084], [8.826, 0.482, 19.349], [5.291, 1.511, 23.017], [3.406, 3.516, 16.522], [1.794, 10.641, 21.541], [0.036, 1.556, 21.061], [5.295, 10.642, 21.544], [3.539, 1.551, 21.061], [1.173, 2.646, 15.861], [8.795, 10.646, 21.547], [8.795, 9.209, 23.079], [0.131, 8.339, 17.471], [3.544, 9.524, 21.255], [7.044, 1.555, 21.065], [3.545, 8.058, 22.651], [1.92, 9.498, 17.766], [8.879, 9.598, 17.712], [0.041, 2.804, 22.651], [1.5, 4.294, 17.255], [5.288, 3.952, 23.074], [0.067, 6.96, 19.022], [7.151, 7.038, 18.975], [0.223, 1.655, 18.928], [7.046, 8.058, 22.652], [5.268, 2.752, 18.658], [5.292, 5.392, 21.55], [1.792, 5.393, 21.557], [3.468, 6.874, 18.89], [1.969, 2.803, 18.751], [0.044, 8.06, 22.656], [8.791, 1.513, 23.022], [6.852, 8.601, 17.687], [-0.282, 3.345, 17.894], [3.248, 0.562, 17.204], [8.793, 5.396, 21.558], [7.047, 6.804, 21.069], [0.382, 7.164, 15.743], [1.989, 8.355, 15.953], [5.274, 10.794, 19.394], [7.044, 4.278, 21.264], [7.048, 9.527, 21.259], [1.704, 5.577, 19.344], [1.794, 6.765, 23.027], [7.433, 0.564, 17.146], [1.789, 1.51, 23.012], [0.043, 4.279, 21.269], [5.297, 6.762, 23.022], [5.222, 9.678, 16.58], [6.007, 8.269, 15.339], [3.539, 4.275, 21.259], [7.042, 2.806, 22.651], [8.791, 3.955, 23.083], [3.658, 1.698, 18.902], [1.834, 0.338, 19.438], [0.039, 6.807, 21.073], [7.948, 5.73, 14.552], [7.358, 7.202, 15.767], [7.965, 3.232, 18.959], [5.644, 5.111, 15.554], [2.919, 8.32, 14.272], [4.972, 5.582, 12.487], [3.811, 5.084, 15.608], [8.666, 4.396, 17.865], [3.538, 6.663, 14.498], [3.848, 9.724, 14.864], [0.175, 2.034, 14.507], [1.39, 5.469, 15.535], [0.904, 8.074, 13.807], [1.83, 8.121, 19.23], [3.34, 1.752, 15.27], [0.957, 5.752, 12.643], [9.324, 4.855, 12.284], [7.523, 6.026, 17.278], [10.08, 3.256, 13.39], [3.152, 5.424, 12.732], [8.89, 8.132, 15.756], [8.785, 5.67, 19.443], [6.891, 3.235, 14.013]]}, "notes_on_the_results": {"known_limit": "Where our DFT code holds a lanthanide's 4f shell in the core, it uses pslibrary's PAW files with an added f projector. That projector was set by agreement with VASP, so a repeat in VASP isn't wholly independent. "}, "run_times": ["melt and quench of 2 cells with the learned potential PET-MAD, 64 runs (167 atoms): 1,998 to 6,622 s each on 4 vCPUs (AMD EPYC, Intel Xeon).", "r²SCAN relaxation in our DFT code, 128 runs (167 atoms): 124 to 1,223 s each on 16 vCPUs (AMD EPYC, Intel Xeon).", "HSE06 single point in our DFT code, 4 runs (167 atoms): 518 to 1,206 s each on 16 vCPUs (AMD EPYC, Intel Xeon)."]}